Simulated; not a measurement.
{"formula": "MgTaMn4", "space_group": "F-43m", "property": "optical response and colour of a metal", "method": {"name": "r²SCAN", "program": "dft", "known_error": "In our tests on 21 metals, its reflectance near 633 nm missed the measured one by 4 percentage points in the median, but by 19 to 28 in copper, TiN and AuAl₂, and in an earlier test by 38 in VN."}, "notes": ["The spectrum is that of independent particles, without local fields or spin–orbit coupling. The free electrons' damping isn't calculated, but taken as 0.1 eV. The transitions between bands are smeared by 0.1 eV, and their lifetimes, which would smooth peaks and dips, are left out.", "A reflectance is a flat surface's at normal incidence, and the colour is that of its mirror reflection in daylight. They and ε are means over polarisations. The film is free-standing and has that mean ε, and the sunlight is AM1.5G. The sphere is far smaller than the wavelength, and a value for a range is a mean over photon energy.", "These are the figures of the magnetic order that is given, and can change much with that order. The plasma energy and colour can be far off if the moments are false. Its magnetic order, with its orbitals, has less symmetry than the structure, and so adds to any difference between polarisations. Domains, or warmth, would average that part out.", "The lowest plasmon is taken as the first energy at which ε₁ rises through zero with an ε₂ under 2, or under 5 if that zero is sharp. The strongest peak of energy loss can lie far higher. Over 8 eV ε₁ often grazes zero, so the plasmon can be many eV wide, and another zero could have counted. Its energy hasn't been tested against measurement.", "The remaining notes are on the crystal's structure and ground state.", "r²SCAN can give a metal moments that are too large, or that the real one lacks, and can choose the wrong order."], "caution": "The crystal's structure or ground state is in some doubt; see the notes after the results.", "structure": {"cell": {"a": 6.985}, "sites": [["Mg", "4a", 0, 0, 0], ["Ta", "4c", 0.25, 0.25, 0.25], ["Mn", "16e", 0.6257, 0.6257, 0.6257]], "relaxed_in": "r²SCAN", "starting_structure": "a calculated one from the Alexandria database"}, "values": {"unscreened_plasma_energy_of_free_electrons_eV": 2.37, "polarisation_of_plasmon_and_onset": "in the direction in which the crystal conducts best", "lowest_plasmon_eV": 18.93, "interband_onset_eV": null, "reflectance_percent": {"450 nm": 56, "550 nm": 62, "633 nm": 64, "650 nm": 64}, "permittivity_at_633_nm": {"ε1": -5.9, "ε2": 30}, "interband_ε2": {"0.5 eV": 73, "0.75 eV": 64, "1 eV": 56, "1.25 eV": 48, "1.5 eV": 40, "2 eV": 29, "3 eV": 16, "5 eV": 9.0}, "plasmonic_quality_−ε1/ε2_at_633_nm": 0.2, "colour_CIELAB": {"L*": 83, "a*": 0, "b*": 5, "C*": 5}, "sunlight_absorbed_by_an_opaque_piece_percent": 37, "daylight_through_a_10_nm_film_percent": 17, "width_of_hyperbolic_range_eV": null, "absorption_of_a_small_sphere_in_water_um2_per_um3": {"400 to 700 nm": 13, "700 to 1350 nm": 3.3}, "mean_interband_ε2_from_800_to_2500_nm": 55}, "ground_state": {"method": "r²SCAN", "program": "dft", "energy_above_hull_meV_per_atom": 136, "magnetic_order": "antiferromagnetic"}, "notes_on_the_results": {"notes": ["The free electrons' plasma energy is 2.37 eV (2.7 along b, 2.7 along a and 1.7 along c). The plasmon is given for light polarised in the direction in which the crystal conducts best. That polarisation's ε₁ first rises through zero at 0.28 eV, but with an ε₂ of 121 that is too damped to count as a plasmon. The lowest zero that is sharp, or has little loss, is the plasmon at 18.93 eV.", "For light polarised in the direction in which the crystal conducts best, the ε₂ of the transitions between bands is already over 1 at 0.3 eV, the lowest energy that is looked at, so no onset is given. A clear window, in which it stays under 1 just above the plasmon, is looked for only where the plasmon lies under 5 eV.", "At 633 nm, depending on the polarisation, the reflectance runs from 61 to 65%, a contrast of 4 points.", "The absorption of a small sphere of it in water has no strong, clear peak between 0.5 and 5 eV, but rises to 59 μm² per μm³ by 5 eV. The sphere's plasmon needs ε₁ near −3.5 and a small ε₂.", "From 1.17 eV to 1.53 eV, ε₁ is negative for one polarisation and positive for another. But to count as hyperbolic it has to be larger in size than ε₂ in both, and no such range is 0.05 eV wide. Within that stretch it comes nearest at 1.44 eV, where ε is −2.0 + 40i along a and 2.7 + 47i along c.", "The order of its spins splits polarisations that the structure makes alike, so its contrast between polarisations and any hyperbolic range may owe something to that order, and aren't given as values.", "The remaining notes are on the crystal's structure and ground state.", "In its magnetic order, a distortion strains the crystal by up to 0.6% and shifts atoms by up to 0.03 Å, which is averaged out in the structure that is given."]}, "run_times": {"this_property": ["r²SCAN single point with independent-particle optics (12 atoms, 490 k-points, 245-point k-mesh for the optics, 188 bands, k·p interpolation between the k-points, spin-polarised): 1.9 min on 16 vCPUs (Intel Xeon)."]}}